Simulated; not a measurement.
{"formula": "Ru2ZnGe", "space_group": "Fm-3m", "property": "relaxed structure and formation energy", "method": {"name": "r²SCAN", "program": "dft", "known_error": "On alloys and other crystals with few anions or none in our tests, it missed measured formation enthalpies by 0.05 eV per atom and volumes by 1.5% on average. Its competing phases and elements may have used any of our builds. Put on one zero, their energies agreed within 0.13 meV per atom in nine of ten, but about one magnetic run in fifty ended in another state."}, "notes": ["A learned potential took the relaxation's first steps, and DFT finished it. No distortion of lower symmetry was looked for, except any that an order of spins or orbitals brings, so the crystal may be unstable against one.", "The hull is built from a list of measured and predicted phases of these elements, in the same method. Most of those were relaxed by a learned potential and then loosely by DFT, which in a few left the potential's cell as it was.", "In our tests the cohesive energies of 22 transition metals missed by 0.4 eV per atom on average, and a compound carries its elements' errors in proportion.", "The states at the Fermi level are averaged over about 0.1 eV.", "The formation energy is relative to hcp Ru, hcp Zn and diamond Ge.", "Our list of phases has no other structure of this formula, so none was compared."], "caution": "Some of these results are doubtful; see the notes after them.", "values": {"formation_energy_eV_per_atom": -0.149, "energy_above_hull_meV_per_atom": 45, "cohesive_energy_eV_per_atom": 4.63, "band_gap_eV": 0.0, "states_at_fermi_level_per_eV_per_atom": 0.85, "unenhanced_sommerfeld_coefficient_mJ_per_K2_per_mol_of_atoms": 2.01, "density_g_per_cm3": 10.59, "volume_Å3_per_atom": 13.34, "magnetic_order": "ferromagnetic", "kind_of_order_is_decided_in_this_method": false, "net_moment_μB_per_formula_unit": 0.39, "dimensions_of_bonding": 3, "is_polar": false, "nearest_neighbours_Å": {"Ru–Ge": 2.59, "Ru–Zn": 2.59}, "neighbours": {"Ru": "4 Zn at 2.59 Å, 4 Ge at 2.59 Å and 6 Ru at 2.99 Å", "Zn": "8 Ru at 2.59 Å and 6 Ge at 2.99 Å", "Ge": "8 Ru at 2.59 Å and 6 Zn at 2.99 Å"}, "lowest_mixture_of_other_formulas": [{"formula": "Ru2Ge3", "space_group": "Pbcn", "share_of_atoms": 0.417, "formation_energy_eV_per_atom": -0.326, "structure_is_from": "the Materials Project"}, {"formula": "RuZn3", "space_group": "I4/mmm", "share_of_atoms": 0.333, "formation_energy_eV_per_atom": -0.175, "structure_is_from": "the Materials Project"}, {"formula": "Ru", "share_of_atoms": 0.25}], "energy_above_that_mixture_meV_per_atom": 45}, "structure": {"cell": {"a": 5.976}, "sites": [["Ru", "8c", 0.25, 0.25, 0.25], ["Zn", "4a", 0, 0, 0], ["Ge", "4b", 0.5, 0.5, 0.5]], "relaxed_in": "r²SCAN", "before_relaxation": {"source": "a calculated one from the Alexandria database", "space_group": "Fm-3m", "cell": {"a": 6.038}, "sites": [["Ru", "8c", 0.25, 0.25, 0.25], ["Zn", "4a", 0, 0, 0], ["Ge", "4b", 0.5, 0.5, 0.5]]}}, "notes_on_the_results": {"notes": ["The relaxed crystal is itself among the listed phases, one built by analogy with a form of Ru₂BeGe.", "The magnetic order is undecided, since the lowest states are too close to rank with confidence. DFT often gives a metal weak moments that the real one lacks, so this one's may not be real."]}, "run_times": {"relaxation_and_ground_state": ["The learned potential PET-MAD, first guess at the structure, which DFT may not use (4 atoms): 15 s on 4 vCPUs (AMD EPYC).", "r²SCAN single point, 10 runs: from 5 s (4 atoms, 9×9×9 k-mesh, light settings) to 12 s (8 atoms, 432 k-points, spin-polarised, light settings) on 4 vCPUs (AMD EPYC), summing to 79 s.", "r²SCAN relaxation, 2 runs (4 atoms): 10 s (9×9×9 k-mesh, spin-polarised, 5 steps) and 10 s (16×16×16 k-mesh, 2 steps) on 4 vCPUs (AMD EPYC).", "r²SCAN relaxation (4 atoms, 16×16×16 k-mesh, spin-polarised, 4 steps): 11 s on 16 vCPUs (AMD EPYC).", "r²SCAN single point with band energies (4 atoms, 16×16×16 k-mesh, bands at 145 k-points, spin-polarised): 15 s on 4 vCPUs (AMD EPYC).", "Together these used 12 vCPU-minutes."]}}